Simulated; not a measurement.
{"formula": "Ba2Sr7", "space_group": "P-31m", "property": "orbital make-up of the electronic states", "method": {"name": "r²SCAN, with Löwdin's projections of the states", "program": "our DFT code", "known_error": "In our tests on 61 crystals, our DFT code and VASP agreed within 0.05 eV on a centre and 1 point on a share nine times in ten, but another choice of orbitals often changes a share by 10 to 60% of itself, and typically moves a centre by 0.1 eV, or by 0.3 for an early metal's d and 0.7 for a metal's p."}, "notes": ["Our DFT code projects the states on free atoms' orbitals, made orthogonal by Löwdin's method, and our own script averages over energy, so counts and shares are approximate."], "caution": "Some of these results are doubtful; see the notes after them.", "structure": {"cell": {"a": 7.546, "c": 10.802}, "sites": [["Ba", "2c", "1/3", "2/3", 0], ["Sr", "1a", 0, 0, 0], ["Sr", "6k", 0.3315, 0, 0.336]], "relaxed_in": "r²SCAN", "starting_structure": "a calculated one from the Alexandria database"}, "values": {"filled_shells": null, "shares_at_the_fermi_level_percent": null}, "ground_state": {"method": "r²SCAN", "program": "our DFT code", "energy_above_hull_meV_per_atom": 7, "magnetic_order": "antiferromagnetic"}, "notes_on_the_results": {"notes": ["A run for this analysis departs from the ground state's: a moment differs by 0.22 μB. So one of the two isn't converged, or they are in different states. For that reason its figures, which follow, don't count as the crystal's values. Filled states per atom, of the shells that this analysis covers, with their centre, and in brackets their mean energies around the 10% and the 90% mark: Ba 5p, 6.0 electrons at −14.71 eV (−14.85 to −14.61). Energies are from the Fermi level, and states are counted down to −17 eV. A shell may have gaps between its marks, and a little weight in a distant band can pull either one far out.", "A run for this analysis departs from the ground state's: a moment differs by 0.22 μB. So one of the two isn't converged, or they are in different states. For that reason its figures, which follow, don't count as the crystal's values. States at the Fermi level, per eV and per atom of each element: Ba 5d 1.139 and Sr 4d 0.696. So the states there are 25% Ba 5d, 54% Sr 4d and 21% in other orbitals. The d shells of Ba and Sr are wide enough to take in part of their neighbours' states, so their shares can be too high. All the states, of both spins, per eV and atom: 1.011 at the Fermi level. Below it they average 1.110 over 0.3 eV and 0.907 over 1.5 eV, and above it 1.482 and 1.927. Within 1.5 eV of the Fermi level, and averaged over about 0.1 eV, that density is highest (2.35) at +0.95 eV. It is lowest (0.59) at the lower end of that range.", "The remaining notes are on the crystal's structure and ground state.", "DFT often gives a metal weak moments that the real one lacks, so this one's may not be real."]}, "run_times": {"this_property": ["Our DFT code, r²SCAN single point with density of states, 8 runs (18 atoms, 300-point k-mesh for the density of states, spin-polarised): from 3.2 min to 9.3 min (both of those: 108 k-points) on 16 vCPUs (AMD EPYC), summing to 42 min.", "Of these, the runs added for the analysis of the shells (methods run: r²SCAN) used 5.5 vCPU-hours.", "Of these, the runs added for the analysis of the Fermi level (methods run: r²SCAN) used 5.8 vCPU-hours.", "A calculation may also rest on runs that weren't added for it."]}}